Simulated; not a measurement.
{"formula": "Cs2Ag2HfTe4", "space_group": "C222", "property": "orbital make-up of the electronic states", "method": {"name": "r²SCAN+rVV10, with Löwdin's projections of the states", "program": "our DFT code", "known_error": "In our tests on 61 crystals, our DFT code and VASP agreed within 0.05 eV on a centre and 1 point on a share nine times in ten, but another choice of orbitals often changes a share by 10 to 60% of itself, and typically moves a centre by 0.1 eV, or by 0.3 for an early metal's d and 0.7 for a metal's p."}, "notes": ["Our DFT code projects the states on free atoms' orbitals, made orthogonal by Löwdin's method, and our own script averages over energy, so counts and shares are approximate.", "A shell's centre is the mean energy of the middle 80% of its filled states, over all its element's atoms, and its marks are the means around their 10% and 90% points. Its count includes its share of the bonds, so a formally empty shell has one too.", "Energies are from the valence-band top, and states are counted down to −12 eV, or −17 for Cs 5p, Hf 5d, Te 5s and Te 5p. A shell may have gaps between its marks, so its centre is a mean and needn't be a level. Weight in a distant band can pull a mark far out, and the centre too.", "The shares of the highest filled and the lowest empty state are means over any states that are degenerate with them. Those within 0.3 eV can differ, since a flatter band nearby can outweigh that state.", "The rest of the states lies in shells that aren't named, such as most elements' outer s, or in no orbital, as between the atoms. Most metals' empty p shells aren't projected on, so their neighbours' counts and shares take in part of that weight.", "The empty d shell of Cs isn't projected on, so the other atoms' shares take in part of that weight.", "These states are calculated without spin–orbit coupling, which would split Cs 5p, Hf 5d and Te 5p.", "The remaining notes are on the crystal's structure and ground state.", "r²SCAN+rVV10 puts Cu's and Ag's filled d levels too high, so such a compound's gap is typically 0.6 to 1.1 eV too narrow, and can close."], "structure": {"cell": {"a": 6.541, "b": 15.196, "c": 6.534}, "sites": [["Cs", "4k", 0.25, 0.25, 0.2612], ["Ag", "2a", 0, 0, 0], ["Ag", "2c", 0.5, 0, 0.5], ["Hf", "2b", 0, 0.5, 0], ["Te", "8l", 0.2405, 0.3943, 0.7608]], "relaxed_in": "r²SCAN+rVV10", "starting_structure": "a calculated one, made by putting other elements into a structure from the Materials Project or the Crystallography Open Database and relaxing it with the learned potential PET-OMat"}, "values": {"filled_shells": {"Cs 5p": {"electrons_per_atom": 6.0, "centre_eV": -8.68, "lower_mark_eV": -8.8, "upper_mark_eV": -8.6}, "Ag 4d": {"electrons_per_atom": 9.9, "centre_eV": -3.91, "lower_mark_eV": -4.4, "upper_mark_eV": -2.2}, "Hf 5d": {"electrons_per_atom": 3.0, "centre_eV": null, "lower_mark_eV": null, "upper_mark_eV": -0.9}, "Te 5s": {"electrons_per_atom": 1.8, "centre_eV": -10.67, "lower_mark_eV": -11.0, "upper_mark_eV": -8.1}, "Te 5p": {"electrons_per_atom": 4.8, "centre_eV": -1.98, "lower_mark_eV": -4.1, "upper_mark_eV": -0.5}}, "shares_within_0.3_eV_of_the_valence_band_top_percent": {"Te 5p": 83, "Ag 4d": 11, "Hf 5d": 2, "the rest": 3}, "shares_within_0.3_eV_of_the_conduction_band_bottom_percent": {"Hf 5d": 53, "Te 5p": 13, "Te 5s": 1, "Ag 4d": 1, "the rest": 32}, "shares_of_the_highest_filled_state_percent": {"Te 5p": 90, "Ag 4d": 8, "the rest": 2}, "shares_of_the_lowest_empty_state_percent": {"Hf 5d": 53, "Te 5p": 12, "Te 5s": 1, "the rest": 34}}, "ground_state": {"method": "r²SCAN+rVV10", "program": "our DFT code", "energy_above_hull_meV_per_atom": 0, "magnetic_order": "none"}, "notes_on_the_results": {"notes": ["Part of Hf 5d lies far down, among the s bands, which pull its lower mark down to −7.3 eV, and can pull its centre too, which comes out at −2.12 eV, so neither is given as a value.", "The highest energy at which Cs 5p holds most of the states is −8.53 eV, and the next band begins 3.65 eV above that."]}, "run_times": {"this_property": ["Our DFT code, r²SCAN+rVV10 single point with density of states (9 atoms, 4×4×4 k-mesh, 9×9×9 k-mesh for the density of states): 48 s on 16 vCPUs (Intel Xeon)."]}}